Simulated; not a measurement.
{"formula": "BeS", "space_group": "P-3m1", "property": "effective masses", "method": {"name": "r²SCAN+rVV10 without spin–orbit coupling or phonons, as the bare bands' conductivity masses, averaged over each edge's carriers at 300 K", "program": "The DFT code and BoltzTraP2 26.3.1", "known_error": "In our tests against HSE06 with spin–orbit coupling, r²SCAN's mean masses were 8% off for the electrons of 12 semiconductors and 13% off for the holes of nine, which were mostly too light."}, "notes": ["A carrier's mass is the harmonic mean over directions.", "The distance to the next band is the least at one k-point, among the states within 0.1 eV of the edge.", "Coordinates of k are in the reciprocal axes of the conventional cell.", "The remaining notes are on the crystal's structure and ground state.", "The gap in r²SCAN+rVV10 is typically 20 to 30% too narrow, by our tests."], "caution": "Some of these results are doubtful; see the notes after them.", "structure": {"cell": {"a": 3.466, "c": 6.074}, "sites": [["Be", "2d", "1/3", "2/3", 0.1332], ["S", "2d", "1/3", "2/3", 0.7707]], "relaxed_in": "r²SCAN+rVV10", "starting_structure": "a calculated one from the Alexandria database"}, "values": {"electron_mass_mₑ": 0.53, "electron_masses_by_direction_mₑ": {"in the ab plane": 0.36, "along c": 5.2}, "electron_density_of_states_mass_mₑ": 2.6, "effective_density_of_conduction_states_at_300_K_per_cm3": 1e+20, "conduction_bottom_at": "near k = (0.49, 0, 0.38)", "distance_to_the_next_conduction_band_eV": 1.55, "hole_mass_mₑ": 0.84, "hole_masses_by_direction_mₑ": {"in the ab plane": 3.0, "along c": 0.34}, "hole_density_of_states_mass_mₑ": 3.8, "effective_density_of_valence_states_at_300_K_per_cm3": 1.9e+20, "valence_top_at": "near k = (0.07, 0.07, 0)", "distance_to_the_next_valence_band_eV": 0.11}, "ground_state": {"method": "r²SCAN+rVV10", "program": "dft", "energy_above_hull_meV_per_atom": 137, "magnetic_order": "none"}, "notes_on_the_results": {"notes": ["The conduction band comes within 0.02 eV of its bottom at a point near k = (0.49, 0, 0.37) too.", "The valence band comes within 0.02 eV of its top at a point near k = (0.07, 0.07, 0) too.", "HSE06 puts the conduction bottom at L, so the electrons' masses may differ from these.", "A check of the slopes at some points suggests that the interpolation makes the holes about 7% too light.", "The remaining notes are on the crystal's structure and ground state.", "The crystal's relaxation began in space group C2/m with 4 atoms in the primitive cell, and ended within 0.03 Å of the higher symmetry of space group P-3m1.", "The crystal lies 137 meV per atom above another structure of this formula, a measured one (COD 9008836) in space group F-43m."]}, "run_times": {"this_property": ["r²SCAN+rVV10 single point with band energies, 6 runs (4 atoms, 147 k-points): from 5 s (bands at 2 k-points) to 9 s (bands at 320 k-points) on 4 vCPUs (AMD EPYC), summing to 46 s.", "BoltzTraP2, band interpolation and Boltzmann transport (4 atoms, 4 bands, 742 irreducible k-points): 23 s on 4 vCPUs (AMD EPYC).", "Together these used 4.6 vCPU-minutes."]}}